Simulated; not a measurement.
{"formula": "LaTiCrAl20", "space_group": "Fd-3m", "property": "random alloy", "of": {"alloy": "La(Ti1-xCrx)2Al20", "x": 0.5}, "method": {"name": "r²SCAN on a special quasirandom cell of 92 atoms, at 0 K and without the entropy of mixing", "program": "The DFT code, and icet 4.0 for the arrangement", "known_error": "We have no test on such alloys, and in our tests on eight alloys of two metals, the mixing energy missed the measured or fitted one by 17 meV per atom on average, and by 48 in Cu–Au."}, "notes": ["In our tests two codes' mixing energies differed by up to 1.3 meV per atom, which here would be 0.06 eV in the interaction parameter.", "In our tests on metals, r²SCAN made strong magnets' moments 14% too large on average, and gave moments to many that have no magnetic order, which can also shift a mixing energy.", "The cell holds only 4 Ti atoms, so it is a rough stand-in for a random alloy.", "The distances are means over each shared site's 12 nearest atoms.", "r²SCAN puts the magnetic metals Cr, Fe and Co too low in energy beside many of their compounds, so one that has been made can seem unstable, most of all where that element is among its competing phases. In our tests, the formation energies of CoSb, Co₂P, Zr₂Co, HfCo₂, FeGe, FeSi and Cr₃Si lay about 0.1 to 0.2 eV per atom above measured ones, but those of Pt's alloys with Cr or Fe (CrPt₃, FePt, FePt₃ and Fe₃Pt) lay about as far below."], "structure": {"origin_choice": 2, "cell": {"a": 14.547}, "sites": [["La", "8a", 0.125, 0.125, 0.125], [{"Ti": 0.5, "Cr": 0.5}, "16d", 0.5, 0.5, 0.5], ["Al", "16c", 0, 0, 0], ["Al", "48f", 0.488, 0.125, 0.125], ["Al", "96g", 0.0584, 0.0584, 0.3268]], "relaxed_in": "r²SCAN", "starting_structure": "one between the relaxed LaTi2Al20 and LaCr2Al20, both begun in the structure of LaTi2Al20, which is a measured one from the Crystallography Open Database"}, "values": {"mixing_energy_meV_per_atom": 4.4, "interaction_parameter_eV_per_shared_site": 0.203, "formation_energy_eV_per_atom": -0.194, "net_spin_moment_μB_per_atom": 0.06, "mean_sizes_of_spin_moments_in_atomic_spheres_μB": {"Cr": 1.6}, "density_g_per_cm3": 3.36, "volume_Å3_per_atom": 16.73, "volume_above_vegards_law_percent": 0.0, "mean_nearest_neighbour_distances_Å": {"Ti–Al": 2.7, "Cr–Al": 2.67}}, "ground_state": {"method": "r²SCAN", "program": "dft", "energy_above_hull_meV_per_atom": 7}, "notes_on_the_results": {"notes": ["The mixing energy takes the end members on the cell's own k-points, and would be 4.2 meV per atom with them on their usual meshes. In our tests on small cells of metals, the k-points left errors of up to 4 meV per atom in the mixing energy.", "The cell's spins were started in the ferromagnetic order that was found for LaCr2Al20. No other start was tried, so a lower state may exist, and a real alloy's spins may be disordered. The mixing energy is taken from each end member's own lowest state, which for LaTi2Al20 has no moments.", "The structure is the supercell's average, in LaTi2Al20's symmetry, and the atoms lie up to 0.04 Å from its sites. A learned potential took the relaxation's first steps, and DFT finished it.", "The formation energy is relative to double hcp La, antiferromagnetic bcc Cr, ω-Ti (lower in r²SCAN than its usual form) and fcc Al."]}, "run_times": {"this_property": ["The learned potential PET-MAD, first guess at the structure, which DFT may not use (46 atoms): 7 s on 4 vCPUs (AMD EPYC).", "r²SCAN single point (46 atoms, 16 k-points, spin-polarised): 18 s on 4 vCPUs (AMD EPYC).", "r²SCAN single point, 3 runs (46 atoms): from 5 s (4×4×4 k-mesh, light settings) to 11 s (4×4×4 k-mesh, spin-polarised, light settings) on 16 vCPUs (AMD EPYC), summing to 25 s.", "r²SCAN relaxation (46 atoms, 4×4×4 k-mesh, 4 steps): 13 s on 16 vCPUs (AMD EPYC).", "r²SCAN single point with band energies (46 atoms, 4×4×4 k-mesh, bands at 32 k-points): 21 s on 16 vCPUs (Intel Xeon).", "The learned potential PET-OMat, first guess at the structure, which DFT may not use (46 atoms): 8 s on 4 vCPUs (Intel Xeon).", "r²SCAN single point (46 atoms, 16 k-points, spin-polarised): 36 s on 4 vCPUs (Intel Xeon).", "r²SCAN single point, 14 runs: from 5 s (46 atoms, 4×4×4 k-mesh, light settings) to 12 min (92 atoms, 75 k-points, spin-polarised) on 16 vCPUs, summing to 19 min.", "r²SCAN relaxation, 3 runs (spin-polarised, 4 steps): from 14 s (46 atoms, 4×4×4 k-mesh) to 3.1 min (92 atoms, 32 k-points) on 16 vCPUs, summing to 4.5 min.", "r²SCAN single point with band energies (46 atoms, 5×5×5 k-mesh, bands at 32 k-points, spin-polarised): 24 s on 16 vCPUs (AMD EPYC).", "The learned potential PET-OMat, relaxations of the shaken end members, with the choice of their supercell (92 atoms): 32 s on 4 vCPUs (Intel Xeon).", "icet and the learned potential PET-OMat, search for a special quasirandom structure, and its relaxation to start DFT from (92 atoms): 28 s on 4 vCPUs (Intel Xeon).", "Together these used 6.8 vCPU-hours.", "Its runs, timed or not, include those on its pure end members."]}}